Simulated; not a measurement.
{"film": "amorphous In–Ga–Zn oxide (In:Ga:Zn = 3:1:2)", "defect": "an oxygen vacancy", "method": "Plane-wave PAW DFT in VASP 6.6.1, with the potentials In_d, Ga_d_GW, Zn, O and H, at 450 eV, in a periodic amorphous cell of about 72 metal atoms, made self-consistent at the one k-point (¼, ¼, ¼). Each run begins with a rough one in PBEsol, which in a charged cell gives a BRMIX warning, as it starts from neutral atoms. Every run is a single point at a structure that r²SCAN relaxed in our DFT code, in a cell that a learned potential had quenched. A defect's structure is a minimum from a search about one site. It needn't be the lowest there, nor its charge the stable one. The cell has one defect for about 100 O, and a uniform background cancels any charge. Its O are matched to the perfect film's by the least movement, which also names any vacant site, and a distance from the defect is from the nearest of that site and its H. r²SCAN and LAK are meta-GGAs, and HSE06 is a screened hybrid. A quadrupole coupling, as NMR sees it, is C_Q = eQV_zz/h, where V_zz is the largest principal value in size of the electric field gradient at the nucleus, with the atoms at rest and no spin. η is that tensor's asymmetry, from 0 to 1, and near 1 the sign of C_Q means little. Q is 2.85783 for ²H, −25.58 for ¹⁷O, 772 for ¹¹⁵In, 107 for ⁷¹Ga and 122 for ⁶⁷Zn, in mb (Pyykkö, Mol. Phys. 116, 1328, 2018), the last good to 8%. The cores are frozen, so their polarisation is left out. The atoms described are any H, any hydroxyl's O, the nearest metal to any H on metal and, where electrons are trapped, the nearby metal or pair of metals whose spheres gain most s electrons in r²SCAN. Beside an H, those must also match the metals that hold the electrons in our DFT code. If that leaves no O or no metal, the most changed one is added, which is that within 4 Å whose 1s level the defect moves most, up or down. In, Ga and Zn count as bonded to O within 2.65, 2.35 and 2.5 Å, and to H within 2.45, 2.2 and 2.25, and H to O within 1.3.", "film's_making": "The film is modelled by 7 cubic, periodic and stoichiometric cells of 168 atoms, with no surface and no hydrogen of their own. A learned potential cooled each from a melt, at 10 K/ps from 1,900 to 700 K, at no pressure. 1 more of this film's cells was dropped for beginning to crystallise. r²SCAN relaxed the cells to zero pressure, though a cube keeps a shear stress of about 1 GPa, and aged them: it put a vacancy (neutral, and +2) or a proton at each O, or a hydride beside each metal atom, relaxed, undid that and relaxed again, and kept any form that was over 0.04 eV lower with no O–O or metal–metal bond. A wider search can still find lower ones. A sputtered or ALD film isn't made so, and its structure may differ.", "known_errors": "Against PySCF's r²SCAN with all electrons in 11 small molecules, the gradients at In, Ga and Zn were on average 10 to 12% too small with the usual potentials, and 2 to 4% with semicore ones, which free the next s and p shells. With either they were about 4% too small at O, and 3% too large at H. In four cells of amorphous InGaZnO₄, semicore potentials raised In's by 10%, Ga's by 9% and Zn's by 4%. No value here is corrected for that. In five defects' cells with the usual potentials, a cutoff of 600 eV or four k-points moved an element's in r²SCAN by under 1% on average. No larger cell was tried, and no second code has repeated a film.", "lab_check": "Against seven measured couplings of Zn, Ga and O in crystalline oxides and hydroxides, r²SCAN's median miss was 20%, which misses our bar of 15%, LAK's 20% and HSE06's 18%. r²SCAN's were 20 to 26% too small at three Ga, 43% at the one Zn, and up to 17% too large at three O. With semicore potentials, which we tried afterwards, its median miss was 18%. We found none at In or H, or in a film.", "series": "Quadrupole couplings: oxygen vacancies in amorphous In–Ga–Zn oxide (In:Ga:Zn = 3:1:2)", "cell": {"name": "cell 2, site 140", "atoms_with_no_defect": "In36 Ga12 Zn24 O96", "side_Å": 12.87, "film's_density_g/cm³": 6.19}, "charge": "0", "metals_about_the_vacant_site_in_the_perfect_film": "InGa2Zn", "atoms_within_4_Å_of_the_defect_or_described_below,_by_their_numbers_in_this_cell,_xyz_in_Å": "the vacant site: 0.00 0.00 0.00; In 0: -0.99 -1.38 0.07; Ga 47: -0.33 1.78 -0.90; Zn 64: 0.22 0.09 2.05; O 78: 1.52 1.16 -0.81; Ga 36: 1.67 -0.63 -1.30; O 164: -2.06 1.36 -0.44; O 132: 0.42 -0.86 -2.64; O 87: 1.94 -2.07 -0.27; O 148: -1.40 -1.14 2.41; O 154: 0.12 3.12 0.32; O 126: 0.98 1.66 2.83; O 130: -1.73 1.52 2.58; O 121: 1.37 -1.39 2.89; O 106: -0.41 -3.39 0.78; O 150: -0.33 2.26 -2.67; O 77: -2.91 -2.11 -0.20; In 35: 1.57 -3.05 1.50; Zn 70: 0.22 0.73 -3.73; In 14: 2.16 3.23 -0.12; O 153: 3.76 -0.29 1.15", "about_this_form": ["In r²SCAN this form's highest filled level lies over the conduction edge or within 0.3 eV of it, so in a larger cell the band may take its electrons."], "nuclei": [{"nucleus": "¹⁷O of atom 78", "is": "the most changed O within 4 Å", "neighbours_(and_how_many_O_each_metal_has)": "Ga at 1.86 Å (4 O), Ga at 1.96 Å (4 O), In at 2.27 Å (5 O), In at 2.57 Å (6 O)", "from_the_defect_Å": 2.08, "in_the_perfect_film": "Ga at 1.83 Å (5 O), In at 2.08 Å (5 O), In at 2.11 Å (6 O)", "moved_from_there_Å": 0.53, "in_the_perfect_film_in_r²SCAN": {"C_Q_MHz": -4.63, "η": 0.66}, "C_Q_MHz": {"r²SCAN": 5.09, "LAK": 4.8, "HSE06": 5.29}, "η": {"r²SCAN": 0.15, "LAK": 0.14, "HSE06": 0.16}}, {"nucleus": "¹¹⁵In of atom 0", "is": "a metal with a share of the trapped electrons", "neighbours": "O at 2.07, 2.22 and 2.39 Å; nearest metal Zn at 2.75 Å", "from_the_defect_Å": 1.7, "in_the_perfect_film": "O at 2.08, 2.11, 2.14, 2.17, 2.43 and 2.48 Å; nearest metal Ga at 2.91 Å", "moved_from_there_Å": 0.81, "s_electrons_gained_in_r²SCAN": 0.23, "in_the_perfect_film_in_r²SCAN": {"C_Q_MHz": -182, "η": 0.84}, "C_Q_MHz": {"r²SCAN": -417, "LAK": -428, "HSE06": -451}, "η": {"r²SCAN": 0.51, "LAK": 0.5, "HSE06": 0.49}}], "other_atoms_within_4_Å": {"columns": "the atom (and its neighbours), its distance from the defect in Å, C_Q in MHz in the perfect film in r²SCAN, the same here in r²SCAN, LAK and HSE06, and η here in r²SCAN", "rows": ["Ga 47 (4 O) 2.03 10.1 25.4 25.5 26.0 0.18", "Zn 64 (4 O) 2.07 19.6 -26.3 -26.4 -26.9 0.85", "Ga 36 (4 O, was 5 O) 2.21 -24.3 -19.1 -19.3 -19.9 0.94", "O 164 (In2Ga) 2.51 4.66 3.95 3.72 4.23 0.99", "O 132 (InGaZn, was In2GaZn) 2.81 2.60 3.96 3.68 4.28 0.75", "O 87 (InGaZn, was In2GaZn) 2.85 -2.98 4.59 4.27 4.74 0.95", "O 148 (InGaZn3, was GaZn3) 3.02 -2.15 2.46 2.29 2.36 0.46", "O 154 (In2GaZn) 3.13 -2.32 -1.94 -1.89 -2.03 0.40", "O 126 (In2Zn) 3.42 5.15 5.11 4.73 5.36 0.31", "O 130 (In2GaZn, was In2Ga) 3.46 5.08 4.81 4.57 5.03 0.35", "O 121 (In2Zn2) 3.49 -1.69 -1.73 -1.64 -1.85 0.50", "O 106 (In4) 3.51 3.19 -2.79 -2.60 -2.95 0.67", "O 150 (InGaZn) 3.51 5.10 4.83 4.52 5.02 0.77", "O 77 (InGaZn2) 3.60 -2.95 -2.27 -2.09 -2.44 0.89", "In 35 (6 O) 3.74 122 113 112 119 0.95", "Zn 70 (4 O) 3.81 6.0 11.0 11.3 11.2 0.13", "In 14 (5 O) 3.89 -183 93 92 98 0.40", "O 153 (In2Zn) 3.94 4.00 4.31 3.96 4.53 0.25"]}, "run_times": ["r²SCAN ground state, with core levels and field gradients, in VASP, 2 runs (167 to 168 atoms): 549 to 661 s each on 16 vCPUs (AMD EPYC, Intel Xeon).", "LAK ground state, with core levels and field gradients, in VASP (167 atoms): 624 s on 16 vCPUs (Intel Xeon).", "HSE06 ground state, with core levels and field gradients, in VASP (167 atoms): 4,392 s on 16 vCPUs (AMD EPYC)."]}